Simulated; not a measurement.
{"formula": "Cs2TiGe3O9", "space_group": "P6_3/m", "property": "phonon spectrum", "method": {"name": "harmonic phonons by finite displacements in r²SCAN", "program": "The DFT code for the forces and phonopy 4.13 for the interpolation, with our own scripts for the force constants and sums", "known_error": "In our tests of r²SCAN on insulators without moments, the highest optical frequency at Γ, without any longitudinal shift, was typically 1.3% from the measured one (91 crystals) and the entropy at 298 K 1.2% (62), with nine in ten within about 6 and 4%, but one soft polar mode was 30% too low."}, "notes": ["The force constants are from frozen waves at 4 distinct wavevectors, on a superlattice that is at least 14 Å across.", "The LO–TO splitting is from Born charges and ε∞ found by perturbation theory with r²SCAN.", "The sums over the modes are given whether or not the crystal survives to each temperature, and leave out anharmonicity and thermal expansion.", "An instability between the calculated wavevectors could be missed, as could a weak one to a uniform strain.", "The Debye temperature is that of a Debye spectrum with the same mean frequency, and can lie far from the usual one, which rests on the sound waves.", "The dispersion's lines are in the reciprocal axes of the conventional cell, and run from Γ up to the wave that doubles the primitive cell. A point with * is interpolated, which is least sure for the lowest branches, and can make a real mode imaginary. At ζ = 0 the longitudinal modes have their shift for that direction.", "The remaining notes are on the crystal's structure and ground state.", "In a wide-gap oxide of Ti, V, Nb, Ta, Mo or W, the gap in r²SCAN is typically 0 to 15% below the measured edge of absorption, by our tests."], "values": {"has_imaginary_modes": false, "highest_frequency_cm-1": 954, "optical_frequencies_at_gamma_cm-1": [58, 58, 64, 66, 66, 68, 68, 77, 79, 83, 83, 86, 86, 86, 117, 121, 121, 125, 132, 132, 135, 153, 153, 163, 175, 175, 176, 176, 184, 184, 205, 205, 222, 227, 238, 238, 239, 240, 258, 258, 271, 294, 294, 297, 302, 302, 309, 309, 331, 358, 359, 359, 377, 377, 381, 381, 387, 416, 416, 430, 435, 440, 458, 486, 491, 496, 496, 496, 496, 742, 746, 746, 750, 750, 777, 778, 778, 778, 779, 779, 855, 878, 878, 883, 883, 921, 954], "frequencies_at_zone_boundary_cm-1": {"A": [45, 45, 45, 45, 63, 63, 68, 68, 68, 68, 76, 76, 90, 90, 90, 90, 100, 100, 115, 115, 115, 115, 143, 143, 171, 171, 171, 171, 171, 171, 180, 180, 180, 180, 225, 225, 225, 225, 233, 233, 266, 266, 266, 266, 300, 300, 311, 311, 311, 311, 319, 319, 360, 360, 360, 360, 399, 399, 407, 407, 407, 407, 418, 418, 458, 458, 489, 489, 496, 496, 496, 496, 747, 747, 747, 747, 777, 777, 779, 779, 779, 779, 868, 868, 880, 880, 880, 880, 942, 942], "M": [48, 49, 58, 59, 59, 60, 61, 63, 67, 69, 71, 74, 75, 81, 83, 87, 90, 106, 106, 112, 118, 131, 133, 139, 141, 147, 163, 164, 170, 175, 188, 189, 190, 198, 208, 220, 228, 229, 239, 239, 244, 255, 269, 288, 294, 299, 304, 304, 305, 312, 326, 331, 333, 365, 374, 375, 378, 391, 395, 417, 417, 420, 425, 428, 430, 457, 486, 488, 493, 496, 514, 528, 722, 743, 745, 749, 776, 777, 778, 778, 779, 779, 843, 866, 876, 880, 886, 895, 916, 944], "L": [55, 55, 60, 60, 62, 62, 64, 64, 65, 65, 67, 67, 83, 83, 93, 93, 107, 107, 116, 116, 128, 128, 131, 131, 142, 142, 149, 149, 166, 166, 192, 192, 195, 195, 212, 212, 231, 231, 242, 242, 261, 261, 279, 279, 286, 286, 302, 302, 316, 316, 329, 329, 361, 361, 369, 369, 378, 378, 394, 394, 413, 413, 440, 440, 446, 446, 488, 488, 495, 495, 519, 519, 729, 729, 747, 747, 774, 774, 779, 779, 781, 781, 856, 856, 883, 883, 889, 889, 930, 930]}, "dispersion_cm-1": {"(ζ, 0, 0)": {"ζ = 0": [0, 0, 0, 58, 58, 64, 66, 66, 68, 68, 77, 79, 83, 86, 86, 86, 90, 117, 121, 121, 125, 132, 132, 135, 153, 153, 163, 175, 175, 176, 176, 184, 184, 205, 205, 222, 227, 238, 239, 240, 258, 258, 271, 275, 294, 294, 297, 302, 302, 309, 320, 331, 358, 359, 359, 377, 377, 381, 387, 416, 416, 426, 430, 435, 440, 458, 485, 491, 496, 496, 496, 541, 742, 746, 750, 750, 777, 778, 778, 778, 779, 779, 847, 855, 878, 878, 883, 887, 921, 954], "ζ = 1/4*": [37, 38, 49, 59, 60, 61, 65, 66, 67, 68, 73, 74, 79, 83, 85, 92, 92, 96, 115, 120, 124, 133, 136, 138, 140, 141, 158, 173, 175, 176, 183, 193, 195, 200, 206, 210, 225, 235, 238, 239, 243, 263, 275, 280, 294, 299, 301, 304, 306, 308, 317, 332, 346, 362, 363, 377, 384, 384, 390, 417, 422, 425, 427, 429, 431, 458, 486, 488, 494, 497, 504, 536, 735, 743, 745, 749, 777, 777, 777, 778, 779, 779, 845, 857, 878, 882, 886, 890, 918, 949], "ζ = 1/2": [48, 49, 58, 59, 59, 60, 61, 63, 67, 69, 71, 74, 75, 81, 83, 87, 90, 106, 106, 112, 118, 131, 133, 139, 141, 147, 163, 164, 170, 175, 188, 189, 190, 198, 208, 220, 228, 229, 239, 239, 244, 255, 269, 288, 294, 299, 304, 304, 305, 312, 326, 331, 333, 365, 374, 375, 378, 391, 395, 417, 417, 420, 425, 428, 430, 457, 486, 488, 493, 496, 514, 528, 722, 743, 745, 749, 776, 777, 778, 778, 779, 779, 843, 866, 876, 880, 886, 895, 916, 944]}, "(ζ, ζ, 0)": {"ζ = 0": [0, 0, 0, 58, 58, 64, 66, 66, 68, 68, 77, 79, 83, 86, 86, 86, 90, 117, 121, 121, 125, 132, 132, 135, 153, 153, 163, 175, 175, 176, 176, 184, 184, 205, 205, 222, 227, 238, 239, 240, 258, 258, 271, 275, 294, 294, 297, 302, 302, 309, 320, 331, 358, 359, 359, 377, 377, 381, 387, 416, 416, 426, 430, 435, 440, 458, 485, 491, 496, 496, 496, 541, 742, 746, 750, 750, 777, 778, 778, 778, 779, 779, 847, 855, 878, 878, 883, 887, 921, 954], "ζ = 1/3*": [51, 51, 53, 55, 62, 63, 63, 65, 65, 70, 70, 71, 75, 75, 85, 95, 95, 99, 121, 123, 123, 132, 135, 135, 140, 140, 147, 168, 168, 174, 174, 176, 190, 215, 215, 227, 228, 228, 229, 237, 258, 259, 259, 293, 296, 296, 306, 306, 312, 312, 320, 320, 333, 372, 372, 372, 381, 381, 408, 419, 419, 423, 423, 426, 443, 443, 488, 488, 489, 498, 520, 520, 721, 743, 745, 745, 777, 777, 778, 778, 779, 779, 856, 856, 867, 889, 889, 891, 915, 944], "ζ = 1/2": [48, 49, 58, 59, 59, 60, 61, 63, 67, 69, 71, 74, 75, 81, 83, 87, 90, 106, 106, 112, 118, 131, 133, 139, 141, 147, 163, 164, 170, 175, 188, 189, 190, 198, 208, 220, 228, 229, 239, 239, 244, 255, 269, 288, 294, 299, 304, 304, 305, 312, 326, 331, 333, 365, 374, 375, 378, 391, 395, 417, 417, 420, 425, 428, 430, 457, 486, 488, 493, 496, 514, 528, 722, 743, 745, 749, 776, 777, 778, 778, 779, 779, 843, 866, 876, 880, 886, 895, 916, 944]}, "(0, 0, ζ)": {"ζ = 0": [0, 0, 0, 58, 58, 64, 66, 66, 68, 68, 77, 79, 83, 83, 86, 86, 88, 117, 121, 121, 125, 132, 132, 135, 153, 153, 168, 175, 175, 176, 176, 184, 184, 205, 205, 222, 227, 238, 238, 240, 258, 258, 271, 294, 294, 297, 302, 302, 302, 309, 309, 358, 359, 359, 377, 377, 381, 381, 386, 387, 416, 416, 430, 439, 440, 458, 485, 491, 496, 496, 496, 496, 746, 746, 750, 750, 777, 778, 778, 778, 779, 779, 855, 878, 878, 883, 883, 891, 921, 954], "ζ = 1/4*": [24, 24, 43, 56, 56, 64, 68, 68, 68, 68, 75, 79, 83, 83, 92, 96, 96, 106, 106, 110, 129, 129, 130, 142, 163, 163, 167, 175, 175, 176, 176, 183, 183, 199, 210, 210, 229, 235, 235, 238, 259, 259, 282, 282, 290, 298, 301, 305, 305, 312, 312, 344, 359, 359, 366, 366, 390, 395, 395, 397, 414, 414, 417, 433, 450, 459, 487, 491, 496, 496, 496, 496, 746, 746, 749, 749, 777, 778, 778, 778, 779, 779, 858, 878, 878, 882, 882, 882, 929, 951], "ζ = 1/2": [45, 45, 45, 45, 63, 63, 68, 68, 68, 68, 76, 76, 90, 90, 90, 90, 100, 100, 115, 115, 115, 115, 143, 143, 171, 171, 171, 171, 171, 171, 180, 180, 180, 180, 225, 225, 225, 225, 233, 233, 266, 266, 266, 266, 300, 300, 311, 311, 311, 311, 319, 319, 360, 360, 360, 360, 399, 399, 407, 407, 407, 407, 418, 418, 458, 458, 489, 489, 496, 496, 496, 496, 747, 747, 747, 747, 777, 777, 779, 779, 779, 779, 868, 868, 880, 880, 880, 880, 942, 942]}}, "density_of_states": {"bin_width_cm-1": 50, "percent_of_modes": [1, 17, 10, 9, 7, 6, 7, 7, 7, 5, 2, 0, 0, 0, 4, 7, 0, 6, 2, 0]}, "mean_frequency_cm-1": 356, "mean_frequency_by_element_cm-1": {"Cs": 69, "Ti": 307, "Ge": 298, "O": 444}, "debye_temperature_of_the_mean_frequency_K": 682, "widest_gap_cm-1": 180, "branch_groups": [{"branches": 66, "range_cm-1": [0, 459], "kinetic_energy_percent": {"O": 51, "Ge": 22, "Cs": 18}}, {"branches": 6, "range_cm-1": [485, 541], "kinetic_energy_percent": {"O": 71, "Ge": 27}}, {"branches": 4, "range_cm-1": [721, 750], "kinetic_energy_percent": {"O": 87, "Ge": 13}}, {"branches": 6, "range_cm-1": [773, 781], "kinetic_energy_percent": {"O": 86, "Ge": 14}}, {"branches": 6, "range_cm-1": [843, 895], "kinetic_energy_percent": {"O": 94}}, {"branches": 2, "range_cm-1": [915, 954], "kinetic_energy_percent": {"O": 90}}], "zero_point_energy_meV_per_atom": 66.1, "vibrational_free_energy_meV_per_atom": {"50 K": 66, "100 K": 63, "200 K": 50, "298 K": 30, "600 K": -68, "1000 K": -253}, "vibrational_entropy_J_per_K_mol_atoms": {"50 K": 2.7, "100 K": 7.7, "200 K": 16.4, "298 K": 23.4, "600 K": 38.2, "1000 K": 50.2}, "isochoric_heat_capacity_J_per_K_mol_atoms": {"50 K": 4.9, "100 K": 9.7, "200 K": 15.7, "298 K": 19.0, "600 K": 22.9, "1000 K": 24.1}, "isochoric_specific_heat_at_298_K_J_per_g_K": 0.421, "mean_on_site_force_constant_N_per_m": {"Cs": 42, "Ti": 319, "Ge": 577, "O": 255}, "rms_displacement_along_one_axis_at_298_K_Å": {"Cs": 0.116, "Ti": 0.072, "Ge": 0.072, "O": 0.11}, "rms_displacement_along_one_axis_at_0_K_Å": {"Cs": 0.044, "Ti": 0.04, "Ge": 0.036, "O": 0.063}, "rms_displacement_by_axis_at_298_K_Å": {"Cs": {"c": 0.111, "perpendicular to c": 0.118}, "Ti": {"c": 0.065, "perpendicular to c": 0.076}, "Ge": {"c": 0.074, "perpendicular to c": 0.07}, "O": {"c": 0.118, "perpendicular to c": 0.105}}}, "structure": {"cell": {"a": 7.219, "c": 10.425}, "sites": [["Cs", "4f", "1/3", "2/3", 0.0573], ["Ti", "2b", 0, 0, 0], ["Ge", "6h", 0.3694, 0.1398, 0.25], ["O", "6h", 0.4948, 0.4226, 0.25], ["O", "12i", 0.0339, 0.7962, 0.6077]], "relaxed_in": "r²SCAN", "starting_structure": "a measured one from the Crystallography Open Database"}, "ground_state": {"method": "r²SCAN", "program": "dft", "energy_above_hull_meV_per_atom": 0, "magnetic_order": "none"}, "notes_on_the_results": {"notes": ["The optical frequencies at Γ are without the shift of the longitudinal modes, which takes none above the highest.", "The zone's boundary is listed only where a wave doubles the cell. The softest mode there has 67% of its kinetic energy on Cs, 17% on Ge and 12% on O, and moves the atoms mostly perpendicular to c. Cs moves furthest."]}, "run_times": {"this_property": ["r²SCAN single point (30 atoms, 48 k-points): 25 s on 4 vCPUs (AMD EPYC).", "r²SCAN single point, 76 runs: from 21 s (30 atoms, 48 k-points) to 85 s (60 atoms, 24 k-points) on 16 vCPUs, summing to 51 min.", "r²SCAN DFPT permittivity and Born charges with their ground state (30 atoms, 48 k-points, further k-points of its own for the field's response): 28 s on 16 vCPUs (AMD EPYC).", "phonopy, phonon spectrum and thermal properties from given force constants (30 atoms): 10 s on 4 vCPUs (AMD EPYC).", "phonopy, phonon density of states from given force constants (30 atoms): 5 s on 4 vCPUs (AMD EPYC).", "phonopy, phonon dispersion from given force constants (30 atoms): 2 s on 4 vCPUs (AMD EPYC).", "Together these used 14 vCPU-hours."]}}